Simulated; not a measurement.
{"formula": "FeTi3S6", "space_group": "R-3", "property": "Bader charges", "method": {"name": "r²SCAN, with Bader's analysis of the density", "program": "our DFT code", "known_error": "In our tests on over 100 crystals, our DFT code's and VASP's mean charges of an element differed by 0.01 e in the median, and by about 0.3 e at most, in perchlorates, where our DFT code's match a calculation with all the electrons."}, "notes": ["A Bader charge is not an oxidation state: in a salt it's usually smaller, and in an alloy it also counts how the atoms share the space.", "Our own script averages the atoms' charges, and gives any maximum of the density on a bond between two like atoms of a non-metal or metalloid to those atoms.", "Electrons between the atoms, as in an electride, count as an atom's unless the density has a maximum there.", "The remaining notes are on the crystal's structure and ground state.", "Without a U, r²SCAN can turn an insulating sulfide or selenide with moments into a metal, as r²SCAN did GaV₄S₈ in our tests, though most such metals had no gap in HSE06 either.", "r²SCAN can give a metal moments that are too large, or that the real one lacks, and can choose the wrong order."], "caution": "The crystal's structure or ground state is in some doubt; see the notes after the results.", "values": {"mean_charges_e": {"Fe": 1.11, "Ti": 1.75, "S": -1.06}, "mean_basin_volumes_Å3": {"Fe": 10.2, "Ti": 9.0, "S": 23.1}}, "structure": {"cell": {"a": 5.967, "c": 17.126}, "sites": [["Fe", "3a", 0, 0, 0], ["Ti", "3b", 0, 0, 0.5], ["Ti", "6c", 0, 0, 0.1671], ["S", "18f", 0.0018, 0.3342, 0.0834]], "relaxed_in": "r²SCAN", "starting_structure": "a calculated one from the Alexandria database"}, "ground_state": {"method": "r²SCAN", "program": "our DFT code", "energy_above_hull_meV_per_atom": 0, "magnetic_order": "ferrimagnetic"}, "notes_on_the_results": {"notes": ["The remaining notes are on the crystal's structure and ground state.", "Learned potentials relaxed some other structures of this formula and put them higher, and DFT didn't calculate them, so one may still be lower."]}, "run_times": {"this_property": ["Our DFT code, r²SCAN single point with Bader charges (10 atoms, 1,024 k-points, spin-polarised): 49 s on 16 vCPUs (AMD EPYC)."]}}